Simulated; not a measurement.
{"material": "amorphous SiO₂/largely crystalline HfO₂ with an oxide layer of 75% Ca and 25% In", "family": "dipole layers between amorphous silica and largely crystalline hafnia", "design": {"dopant": "In", "codopant": "Ca", "share": 75}, "added_cations_1e14_per_cm2": {"Ca": 5.44, "In": 1.81}, "method": "Learned potentials made this structure. NEP89 quenched the two films, and PET-MAD relaxed them, and then, with every mass set to 25 u, melted the middle of the stack at 5000 K, held it at 3200 K for 4.5 ps, cooled it to 1400 K in 9 ps and then to 100 K, and relaxed it. r²SCAN at 500 eV (PAW, Γ point, dipole correction) then relaxed it for up to 12 steps, towards 0.12 eV/Å. Atoms tagged 0 stayed where the potentials put them, and those tagged 2 moved as one body. The undoped stacks' and crystalline oxides' values were calculated beforehand in the DFT code, with the same PAW files. A threshold shift is the vacuum step of a blank, which is the same stack with a layer of HfO₂, less this stack's.", "check_against_measurements": "This method missed its check: for six elements, differences between mean shifts were 0.32 V off, where 0.25 was allowed and predicting no change gives 0.44. That supports a large change's direction, and not its size. The other quantities are unchecked. No measured shift was compared for Ca. No measured shift was compared for In.", "limits": "There is no silicon channel, gate metal or fixed charge, and the layer was put at the interface by hand. The potentials have no explicit long-range electrostatics. PET-MAD's energies favour large dipoles more than r²SCAN's do, so it probably exaggerates differences between layers. The slab's free faces can set its gap. The melt's height is fixed by an assumed volume for each oxide, which the added thickness mostly repeats.", "note": "This is one small glass. Its step scatters from glass to glass by 0.6 to 1.2 V, depending on the layer, so only the mean of many is a prediction. A state's shares are as the DFT code divides it among the atoms, and another division would give other shares.", "zero_of_the_shifts": "The blank only adds HfO₂ to HfO₂, which should shift nothing, yet its vacuum step lies 0.26 ± 0.05 V from that of the stack with no layer, for an unknown cause. So the zero of these shifts is unsure by about that much, and those from the blank were mostly more negative than the measured ones.", "threshold_shift_of_all_cells_V": {"mean": -0.703, "standard_error": 0.071, "cells": 127, "mean_from_the_stack_with_no_layer": -0.442}, "r2SCAN": {"vacuum_step_hafnia_less_silica_eV": 0.133, "slab_gap_eV": 3.33, "highest_filled_state_shares": {"O": 0.96, "Si": 0.0, "Hf": 0.04, "Ca": 0.0, "In": 0.0}, "lowest_empty_state_shares": {"O": 0.57, "Si": 0.04, "Hf": 0.03, "Ca": 0.11, "In": 0.25}, "threshold_shift_V": -1.472, "largest_force_left_eV_per_angstrom": 0.062, "dopants": {"Ca": {"effective_coordination_number": 4.71, "oxygen_bond_angstrom": 2.355, "share_of_its_oxygens_on_Si": 0.59, "share_of_its_oxygens_on_Hf": 0.41}, "In": {"effective_coordination_number": 4.49, "oxygen_bond_angstrom": 2.122, "share_of_its_oxygens_on_Si": 0.33, "share_of_its_oxygens_on_Hf": 0.56}}, "Si_O_Si_bridges": 42, "oxygens_on_one_Si": 12, "O_O_bonds": 0}, "structure_from_the_learned_potentials": {"cell_angstrom": [10.5, 10.5, 29.0], "elements": "O Si O O O O Si O O O Si O O O Si O O Si O Si O Si O O O Si O Si Si O Si Si O O O O Si O O O O O Si O O O O O Si Si Si Si O O O O O O O O Si O O Si Si Si O O Si O Si O Hf O O O Hf Hf Hf O O O Hf Hf O O O Hf Hf O O Hf O O O O Hf O O Hf Hf Hf O O O O O O Hf O Hf O O O O O Hf O Hf Hf O Hf O Hf O O O O O O Hf O Hf O O O O O Hf Hf O O O O Ca O O In Ca O O Ca Ca O Ca O O O In Ca O", "tags": "10101111011001011011101010001011110111000010000100101010010000010110110022222221112212211212111112211222112221112121212121212121221122121211121111111111111111111", "positions_angstrom": [[0.751, 2.522, 15.558], [9.276, 6.598, 9.035], [2.688, 7.564, 10.625], [2.996, 5.014, 5.318], [8.202, 1.031, 11.485], [8.323, 7.636, 13.041], [0.216, 5.46, 14.187], [8.083, 10.197, 13.849], [1.563, 6.036, 7.049], [8.878, 6.49, 10.596], [1.11, 0.62, 11.881], [9.256, 2.443, 7.603], [2.486, 1.594, 9.043], [8.645, 2.389, 16.205], [8.118, 1.306, 7.492], [9.344, 2.014, 13.701], [4.935, 4.262, 12.452], [5.619, 5.34, 8.589], [1.603, 9.874, 10.921], [3.034, 9.113, 10.536], [10.282, 10.354, 12.513], [3.418, 9.474, 7.572], [6.402, 9.095, 12.249], [8.483, 7.932, 8.517], [8.497, 6.214, 16.341], [4.455, 5.193, 6.021], [5.246, 6.572, 5.659], [1.819, 4.564, 6.386], [9.72, 2.799, 15.11], [4.248, 5.209, 7.679], [9.691, 7.304, 16.371], [1.612, 2.727, 9.91], [1.7, 4.856, 14.01], [2.082, 1.058, 13.06], [0.328, 7.123, 8.982], [7.36, 5.271, 12.292], [7.282, 8.796, 13.583], [2.568, 3.623, 10.835], [0.644, 3.569, 8.89], [4.739, 2.2, 7.735], [10.146, 8.079, 6.608], [4.772, 8.794, 6.997], [8.586, 6.287, 12.173], [6.522, 4.073, 8.07], [7.016, 1.912, 6.458], [3.622, 9.763, 9.175], [6.17, 6.789, 8.117], [5.656, 0.895, 10.992], [5.922, 2.996, 6.979], [5.887, 7.631, 6.744], [7.047, 1.592, 10.489], [8.675, 8.676, 7.091], [5.144, 0.657, 13.545], [8.685, 10.321, 7.14], [0.653, 1.816, 10.89], [0.257, 4.085, 6.283], [2.465, 3.141, 6.907], [10.116, 5.943, 12.715], [2.119, 8.528, 7.425], [7.323, 1.287, 8.906], [10.026, 3.853, 7.736], [3.101, 0.407, 6.839], [5.366, 3.873, 5.719], [6.17, 4.477, 11.474], [0.922, 7.451, 7.488], [8.924, 0.7, 12.9], [6.861, 3.171, 10.802], [9.201, 5.213, 8.136], [5.329, 10.302, 12.203], [5.552, 5.359, 10.207], [3.167, 1.871, 7.587], [7.318, 8.254, 6.254], [9.646, 2.33, 22.152], [8.291, 9.334, 23.613], [3.04, 5.83, 23.622], [8.29, 5.83, 23.614], [9.658, 5.829, 22.145], [6.989, 4.077, 23.252], [9.658, 9.331, 22.144], [7.116, 5.81, 19.887], [7.604, 7.609, 18.209], [4.637, 9.323, 19.989], [1.744, 7.58, 23.252], [6.995, 7.581, 23.244], [9.938, 5.847, 20.065], [8.232, 0.594, 21.662], [5.841, 2.332, 23.68], [8.653, 2.359, 18.229], [6.136, 7.618, 19.691], [2.982, 4.072, 21.671], [9.944, 4.069, 18.138], [1.736, 0.582, 23.259], [4.7, 4.085, 18.165], [1.888, 9.326, 19.743], [4.655, 5.87, 20.046], [2.326, 7.576, 17.994], [3.393, 9.336, 18.298], [0.588, 2.33, 23.682], [5.511, 4.078, 21.868], [3.472, 2.31, 18.264], [0.81, 4.047, 19.586], [4.406, 5.83, 22.15], [0.262, 4.078, 21.869], [5.85, 5.835, 23.672], [7.143, 9.409, 19.83], [7.404, 4.13, 18.051], [2.995, 7.582, 21.668], [5.51, 0.584, 21.868], [4.394, 2.332, 22.159], [9.949, 2.342, 20.032], [0.831, 0.61, 19.567], [2.194, 4.114, 17.887], [5.852, 9.329, 23.674], [9.322, 8.863, 16.377], [5.521, 7.582, 21.856], [3.442, 9.343, 16.106], [6.989, 0.583, 23.251], [7.163, 2.288, 19.698], [4.406, 9.332, 22.152], [8.625, 9.48, 18.289], [3.032, 2.333, 23.64], [0.898, 7.532, 19.59], [8.233, 4.071, 21.663], [6.07, 4.049, 19.632], [0.599, 5.834, 23.676], [9.907, 9.199, 19.906], [3.04, 9.333, 23.624], [4.671, 2.275, 20.007], [0.262, 0.585, 21.869], [2.981, 0.594, 21.673], [3.472, 5.826, 18.363], [4.755, 0.553, 17.995], [1.737, 4.077, 23.258], [8.282, 2.332, 23.631], [1.932, 5.787, 19.759], [0.273, 7.581, 21.859], [1.938, 2.343, 19.667], [8.246, 7.582, 21.658], [6.06, 0.585, 19.57], [8.618, 5.704, 18.467], [4.918, 7.526, 18.039], [0.598, 9.328, 23.675], [2.205, 0.548, 17.945], [0.289, 6.786, 15.222], [5.522, 0.161, 15.758], [3.544, 2.265, 16.137], [6.418, 8.47, 14.884], [2.8, 7.529, 15.303], [3.843, 2.308, 12.356], [2.334, 7.464, 13.364], [3.607, 5.814, 16.162], [0.754, 8.025, 11.998], [3.122, 5.681, 11.875], [9.944, 0.636, 18.134], [2.018, 0.68, 15.495], [9.648, 4.387, 14.706], [7.377, 0.515, 17.863], [10.283, 7.082, 17.901], [2.409, 3.965, 15.77], [6.291, 6.781, 16.323], [3.96, 9.629, 11.744]]}, "structure_after_r2SCAN": {"cell_angstrom": [10.5, 10.5, 29.0], "elements": "O Si O O O O Si O O O Si O O O Si O O Si O Si O Si O O O Si O Si Si O Si Si O O O O Si O O O O O Si O O O O O Si Si Si Si O O O O O O O O Si O O Si Si Si O O Si O Si O Hf O O O Hf Hf Hf O O O Hf Hf O O O Hf Hf O O Hf O O O O Hf O O Hf Hf Hf O O O O O O Hf O Hf O O O O O Hf O Hf Hf O Hf O Hf O O O O O O Hf O Hf O O O O O Hf Hf O O O O Ca O O In Ca O O Ca Ca O Ca O O O In Ca O", "tags": "10101111011001011011101010001011110111000010000100101010010000010110110022222221112212211212111112211222112221112121212121212121221122121211121111111111111111111", "positions_angstrom": [[0.724, 2.126, 15.304], [9.276, 6.598, 9.035], [2.706, 7.375, 10.392], [2.996, 5.014, 5.318], [8.106, 0.792, 11.358], [8.361, 7.442, 12.998], [0.219, 5.102, 13.913], [8.097, 10.001, 13.736], [1.563, 6.036, 7.049], [8.808, 6.466, 10.55], [1.057, 0.408, 11.681], [9.256, 2.443, 7.603], [2.486, 1.594, 9.043], [8.559, 1.97, 15.814], [8.118, 1.306, 7.492], [9.421, 1.783, 13.373], [4.861, 4.182, 12.453], [5.619, 5.34, 8.589], [1.6, 9.67, 10.753], [3.046, 8.924, 10.442], [10.234, 10.082, 12.262], [3.418, 9.474, 7.572], [6.461, 8.918, 12.093], [8.483, 7.932, 8.517], [8.326, 5.808, 15.89], [4.455, 5.193, 6.021], [5.246, 6.572, 5.659], [1.819, 4.564, 6.386], [9.716, 2.454, 14.842], [4.248, 5.209, 7.679], [9.521, 6.885, 15.991], [1.557, 2.653, 9.909], [1.691, 4.503, 13.684], [2.054, 0.826, 12.838], [0.328, 7.123, 8.982], [7.319, 5.118, 12.217], [7.29, 8.61, 13.465], [2.489, 3.499, 10.882], [0.644, 3.569, 8.89], [4.739, 2.2, 7.735], [10.146, 8.079, 6.608], [4.772, 8.794, 6.997], [8.554, 6.111, 12.107], [6.522, 4.073, 8.07], [7.016, 1.912, 6.458], [3.622, 9.763, 9.175], [6.17, 6.789, 8.117], [5.566, 0.659, 10.828], [5.922, 2.996, 6.979], [5.887, 7.631, 6.744], [6.942, 1.44, 10.461], [8.675, 8.676, 7.091], [5.149, 0.465, 13.367], [8.685, 10.321, 7.14], [0.569, 1.633, 10.734], [0.257, 4.085, 6.283], [2.465, 3.141, 6.907], [10.073, 5.641, 12.494], [2.119, 8.528, 7.425], [7.323, 1.287, 8.906], [10.026, 3.853, 7.736], [3.101, 0.407, 6.839], [5.366, 3.873, 5.719], [6.086, 4.352, 11.464], [0.922, 7.451, 7.488], [8.905, 0.442, 12.71], [6.701, 2.992, 10.845], [9.201, 5.213, 8.136], [5.316, 10.071, 12.056], [5.529, 5.279, 10.198], [3.167, 1.871, 7.587], [7.318, 8.254, 6.254], [9.464, 1.855, 21.717], [8.109, 8.859, 23.177], [2.859, 5.355, 23.187], [8.109, 5.354, 23.178], [9.477, 5.354, 21.71], [6.808, 3.602, 22.816], [9.477, 8.856, 21.708], [6.961, 5.348, 19.455], [7.409, 7.155, 17.778], [4.488, 8.851, 19.577], [1.562, 7.104, 22.817], [6.814, 7.105, 22.808], [9.765, 5.371, 19.634], [8.051, 0.119, 21.227], [5.659, 1.857, 23.245], [8.499, 1.903, 17.836], [5.978, 7.158, 19.284], [2.801, 3.597, 21.236], [9.787, 3.618, 17.717], [1.554, 0.107, 22.824], [4.541, 3.626, 17.754], [1.727, 8.85, 19.31], [4.504, 5.4, 19.623], [2.131, 7.125, 17.496], [3.244, 8.888, 17.897], [0.407, 1.855, 23.246], [5.33, 3.602, 21.432], [3.308, 1.854, 17.898], [0.643, 3.6, 19.174], [4.225, 5.355, 21.714], [0.081, 3.602, 21.434], [5.669, 5.36, 23.237], [6.994, 8.952, 19.407], [7.244, 3.655, 17.631], [2.813, 7.107, 21.232], [5.329, 0.109, 21.432], [4.213, 1.856, 21.723], [9.78, 1.881, 19.595], [0.661, 0.142, 19.15], [2.046, 3.664, 17.504], [5.67, 8.854, 23.238], [9.169, 8.44, 15.96], [5.34, 7.107, 21.42], [3.334, 8.936, 15.764], [6.808, 0.108, 22.816], [7.001, 1.823, 19.291], [4.224, 8.857, 21.716], [8.45, 9.029, 17.87], [2.85, 1.858, 23.205], [0.717, 7.078, 19.181], [8.052, 3.596, 21.228], [5.912, 3.589, 19.216], [0.418, 5.358, 23.241], [9.738, 8.736, 19.48], [2.858, 8.858, 23.188], [4.507, 1.824, 19.596], [0.081, 0.109, 21.433], [2.8, 0.119, 21.238], [3.326, 5.373, 17.964], [4.578, 0.107, 17.648], [1.556, 3.602, 22.823], [8.101, 1.857, 23.196], [1.769, 5.354, 19.329], [0.092, 7.106, 21.424], [1.762, 1.883, 19.27], [8.064, 7.107, 21.223], [5.907, 0.125, 19.197], [8.442, 5.24, 18.037], [4.729, 7.073, 17.651], [0.417, 8.852, 23.24], [2.041, 0.106, 17.546], [0.253, 6.391, 14.974], [5.498, -0.092, 15.55], [3.5, 1.821, 15.746], [6.348, 8.262, 14.694], [2.54, 7.124, 15.126], [3.814, 2.164, 12.413], [2.128, 7.203, 13.149], [3.516, 5.384, 15.778], [0.661, 7.789, 11.692], [3.062, 5.55, 11.798], [9.767, 0.164, 17.727], [1.957, 0.238, 15.154], [9.676, 4.044, 14.478], [7.191, 0.066, 17.428], [10.068, 6.654, 17.523], [2.379, 3.535, 15.42], [6.095, 6.409, 15.911], [3.968, 9.295, 11.7]]}, "run_times": ["melt and quench of 2 cells with the learned potential PET-MAD, 64 runs (161 atoms): 2,178 to 7,550 s each on 4 vCPUs (AMD EPYC, Intel Xeon).", "r²SCAN relaxation, 127 runs (161 atoms): 115 to 838 s each on 16 vCPUs (AMD EPYC, Intel Xeon).", "HSE06 single point, 4 runs (161 atoms): 594 to 730 s each on 16 vCPUs (AMD EPYC)."]}